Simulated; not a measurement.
{"material": "amorphous Ta₅₄Ga₂₅Zr₂₁ oxide", "family": "optical oxide films and glasses", "design": {"base": "Ta", "second": "Zr", "second_percent": 21, "third": "Ga", "third_percent": 25, "fourth": null, "fourth_percent": 0}, "nominal_atomic_percent": {"Ga": 7.95, "O": 68.2, "Ta": 17.17, "Zr": 6.68}, "method": "One cell of this glass, which learned potentials quenched from the melt and DFT then relaxed. One cell's values scatter about the glass's. Springs kept the hot anions from pairing. So fast a quench leaves more disorder than a real glass has, and the composition may really crystallise or unmix. VASP then calculated the cells in r²SCAN+rVV10 at one k-point, without spin. A cell counts as relaxed if no force is over 0.15 eV/Å. A learned potential proposes how the ions follow a strain or a field, and directions in which it slides are pinned. That can leave one cell's modulus a fifth too high. The moduli are Voigt's averages, an upper bound. Neighbours are counted within 1.32 times the cation's usual distance to its three nearest anions, and their means are over the cations. The mean bond length averages each kind of bond's median. The formation energy is from the elements' crystals and molecules, whose runs had their own cutoff and k-meshes, with no correction. The electrons' responses are plain r²SCAN's. The spectrum is of independent electrons on a finer mesh, with the empty bands raised by HSE06's shift. Tauc's line is fitted where α is 30,000 to 200,000 per cm, and no gap is given where it ends well below the cells' lowest transitions. The index is at 633 nm, from ε∞ in a finite field, with that spectrum's dispersion.", "check_against_measurements": {"summary": "Against measurements on dense films and bulk glasses of oxides and oxynitrides, this method's mean error, and its root-mean-square error in a change, were: density 1% low and 5% (45 cases); Young's modulus 18% low and 21% (29 cases); index 1% high and 3% (34 cases); dielectric constant κ 3% low and 37% (76 cases); Tauc gap 13% low and 23% (31 cases, and 1 with no value). Over amorphous materials of all sorts, they were 1% high and 2% for 50 bond lengths, and 1% high and 13% for 53 coordination numbers. No formation energy or thermal conductivity was compared.", "properties": {"density": {"bar": "met", "least_change_taken_as_resolved": "12%"}, "Young's modulus": {"bar": "missed, with an error in a change of 21% (23% among films), against a bar of 11% and 64% for predicting no change", "least_change_taken_as_resolved": "26%"}, "refractive index": {"bar": "missed, with an error in a change of 4.1% among films, against a bar of 3.5% and 19% for predicting no change", "least_change_taken_as_resolved": "7%"}, "dielectric constant κ": {"bar": "missed, with an error in a change of 37% (45% among films), against a bar of 15% and 90% for predicting no change", "least_change_taken_as_resolved": "57%"}, "Tauc gap": {"bar": "missed, with an error in a change of 23%, against a bar of 9% and 39% for predicting no change", "least_change_taken_as_resolved": "26%"}, "mean bond length": {"bar": "missed, with an error in a change of 2.7% among films, against a bar of 2% and 22% for predicting no change", "least_change_taken_as_resolved": "4%"}, "mean coordination number": {"bar": "missed, with an error in a change of 13% (15% among films), against a bar of 10% and 69% for predicting no change", "least_change_taken_as_resolved": "17%"}}}, "atoms_in_the_cell": {"Ga": 8, "O": 71, "Ta": 18, "Zr": 7}, "density_g_per_cm3": 6.877, "youngs_modulus_gpa": 92.225, "mean_coordination": 5.697, "mean_bond_length_angstrom": 2.001, "formation_energy_ev_per_atom": -2.964, "static_dielectric_constant": 20.971, "refractive_index": 2.098, "tauc_gap_ev": 4.827, "bulk_modulus_gpa": 64.709, "shear_modulus_gpa": 36.526, "electronic_dielectric_constant": 4.239, "hse06_gap_between_levels_at_gamma_ev": 4.849, "failures": [], "structure_from_the_learned_potential": {"cubic_cell_side_angstrom": 11.104, "positions_angstrom": {"Ga": [[10.567, 11.013, 5.144], [10.595, 7.608, 5.839], [4.512, 3.693, 10.604], [4.596, 0.008, 0.257], [8.642, 1.936, 3.672], [6.69, 4.045, 2.065], [3.618, 5.155, 2.057], [0.55, 2.101, 3.339]], "O": [[0.186, 6.01, 0.948], [6.961, 2.411, 2.777], [9.272, 2.393, 7.174], [4.935, 7.01, 10.263], [0.652, 0.084, 3.563], [10.899, 3.895, 3.763], [10.096, 9.711, 9.168], [0.62, 0.622, 6.512], [7.639, 1.717, 0.017], [8.45, 4.818, 6.868], [2.248, 9.244, 5.192], [4.804, 2.01, 4.261], [9.737, 1.981, 2.127], [3.505, 6.961, 1.564], [1.503, 8.213, 10.361], [4.078, 6.988, 5.919], [1.605, 2.976, 10.052], [3.058, 4.835, 0.205], [5.593, 3.946, 6.24], [10.347, 5.928, 5.112], [1.011, 2.466, 1.32], [5.279, 0.428, 8.327], [7.485, 8.179, 9.035], [6.661, 1.35, 6.027], [6.429, 5.42, 8.646], [10.346, 4.079, 10.984], [1.431, 5.343, 9.596], [0.487, 3.862, 7.213], [6.45, 6.847, 6.603], [4.01, 4.685, 3.79], [4.3, 9.208, 0.31], [6.663, 5.566, 3.111], [1.228, 7.312, 3.738], [5.575, 10.301, 4.617], [9.523, 10.598, 6.693], [3.686, 0.549, 6.18], [7.409, 6.804, 0.63], [9.276, 6.574, 2.497], [9.146, 7.778, 7.054], [2.47, 9.742, 7.94], [2.1, 2.616, 4.389], [5.123, 4.248, 1.181], [0.999, 7.459, 6.837], [0.374, 8.867, 1.752], [3.992, 4.396, 8.979], [6.924, 2.661, 8.478], [8.12, 0.193, 8.728], [2.842, 0.48, 0.039], [10.658, 9.143, 4.736], [8.241, 3.314, 4.916], [5.041, 1.927, 10.563], [4.619, 9.197, 6.724], [4.866, 7.835, 3.795], [7.408, 8.04, 4.34], [10.153, 1.723, 10.134], [8.181, 4.215, 0.963], [5.201, 0.152, 1.985], [6.268, 8.552, 1.808], [0.068, 10.917, 0.381], [6.985, 9.645, 6.734], [1.752, 4.737, 2.268], [6.22, 10.508, 10.511], [7.868, 0.266, 3.686], [2.705, 2.186, 7.961], [3.075, 4.431, 6.589], [9.113, 5.907, 9.366], [3.284, 6.934, 8.244], [2.887, 9.689, 2.678], [10.241, 1.725, 4.7], [9.607, 8.004, 0.036], [0.995, 0.601, 9.015]], "Ta": [[2.222, 0.429, 7.396], [6.618, 1.122, 9.597], [8.557, 9.431, 7.919], [2.686, 8.238, 6.693], [11.058, 9.079, 10.928], [7.467, 7.144, 2.68], [6.035, 0.728, 3.506], [1.152, 9.255, 3.425], [3.676, 3.351, 4.97], [7.925, 6.268, 7.998], [2.025, 3.949, 8.263], [5.459, 10.993, 6.567], [1.129, 4.351, 0.409], [7.265, 3.075, 6.63], [1.191, 1.172, 10.865], [9.211, 2.587, 0.462], [4.261, 8.563, 2.147], [5.742, 8.198, 5.443]], "Zr": [[6.255, 8.306, 10.768], [4.766, 5.621, 7.387], [0.111, 5.845, 3.121], [2.935, 6.787, 10.198], [10.109, 0.914, 8.196], [10.139, 3.9, 5.716], [9.289, 5.985, 0.246]]}}, "structure_relaxed_by_dft": {"cubic_cell_side_angstrom": 11.051, "positions_angstrom": {"Ga": [[10.457, 10.95, 5.089], [10.528, 7.559, 5.82], [4.516, 3.724, 10.547], [4.583, 0.012, 0.231], [8.559, 1.875, 3.643], [6.684, 3.993, 2.088], [3.652, 5.242, 2.054], [0.492, 2.095, 3.285]], "O": [[0.191, 6.042, 0.931], [6.883, 2.289, 2.692], [9.149, 2.353, 7.1], [4.982, 6.942, 10.189], [0.607, 0.082, 3.531], [10.809, 3.893, 3.68], [10.054, 9.695, 9.121], [0.572, 0.598, 6.465], [7.694, 1.782, 11.02], [8.382, 4.772, 6.794], [2.164, 9.346, 5.291], [4.73, 1.988, 4.155], [9.694, 1.865, 2.144], [3.562, 7.049, 1.557], [1.469, 8.228, 10.325], [4.015, 6.984, 5.829], [1.69, 2.983, 10.001], [3.09, 4.938, 0.187], [5.505, 3.907, 6.174], [10.32, 5.882, 5.085], [0.91, 2.505, 1.252], [5.213, 0.401, 8.345], [7.442, 8.109, 8.972], [6.576, 1.325, 5.921], [6.389, 5.331, 8.602], [10.32, 4.111, 10.882], [1.456, 5.357, 9.54], [0.424, 3.81, 7.187], [6.391, 6.811, 6.603], [3.974, 4.673, 3.78], [4.298, 9.121, 0.254], [6.679, 5.473, 3.175], [1.277, 7.291, 3.792], [5.5, 10.157, 4.596], [9.443, 10.526, 6.639], [3.712, 0.554, 6.118], [7.315, 6.673, 0.682], [9.234, 6.57, 2.51], [9.09, 7.715, 7.029], [2.502, 9.691, 7.982], [2.037, 2.611, 4.352], [5.122, 4.247, 1.187], [0.976, 7.424, 6.847], [0.373, 8.814, 1.776], [3.98, 4.313, 8.883], [6.829, 2.628, 8.4], [8.084, 0.2, 8.677], [2.822, 0.474, 0.094], [10.569, 9.073, 4.7], [8.142, 3.291, 4.831], [5.038, 1.921, 10.58], [4.597, 9.129, 6.722], [4.991, 7.663, 3.674], [7.429, 7.984, 4.4], [10.174, 1.752, 10.029], [8.224, 4.167, 1.046], [5.105, 10.965, 2.026], [6.37, 8.592, 1.799], [0.04, 10.896, 0.391], [6.951, 9.59, 6.708], [1.78, 4.759, 2.226], [6.249, 10.467, 10.506], [7.804, 0.193, 3.721], [2.632, 2.175, 7.796], [3.01, 4.472, 6.529], [9.072, 5.887, 9.329], [3.304, 6.924, 8.222], [2.9, 9.651, 2.766], [10.162, 1.738, 4.695], [9.455, 8.022, 0.066], [1.029, 0.584, 8.939]], "Ta": [[2.214, 0.378, 7.29], [6.61, 1.132, 9.579], [8.531, 9.379, 7.901], [2.665, 8.208, 6.707], [10.967, 9.05, 10.93], [7.413, 7.096, 2.727], [5.97, 0.663, 3.512], [1.16, 9.217, 3.456], [3.627, 3.329, 4.94], [7.876, 6.216, 7.961], [2.004, 3.944, 8.196], [5.451, 10.912, 6.599], [1.155, 4.399, 0.37], [7.195, 3.058, 6.558], [1.189, 1.18, 10.771], [9.283, 2.586, 0.477], [4.364, 8.678, 2.165], [5.706, 8.145, 5.395]], "Zr": [[6.293, 8.239, 10.732], [4.725, 5.599, 7.339], [0.133, 5.845, 3.108], [2.978, 6.869, 10.213], [10.086, 0.918, 8.115], [10.065, 3.863, 5.659], [9.224, 5.967, 0.269]]}}, "run_times": ["melt and quench on the learned potential PET-MAD-S 1.6 (with VASP's single points, to correct its pressure), 6 runs (98 to 104 atoms): 7,670 to 9,859 s each on 4 vCPUs (AMD EPYC).", "r²SCAN+rVV10 relaxation in VASP, 6 runs (98 to 104 atoms): 1,188 to 1,939 s each on 16 vCPUs (AMD EPYC, Intel Xeon).", "r²SCAN response to a field in VASP, 4 runs (101 to 104 atoms): 2,840 to 3,669 s each on 16 vCPUs (AMD EPYC).", "r²SCAN+rVV10 force constants in VASP, 4 runs (101 to 104 atoms): 1,334 to 1,664 s each on 16 vCPUs (AMD EPYC).", "r²SCAN+rVV10 elastic constants in VASP, 6 runs (98 to 104 atoms): 1,469 to 2,691 s each on 16 vCPUs (AMD EPYC, Intel Xeon).", "HSE06 levels in VASP, 4 runs (101 to 104 atoms): 306 to 417 s each on 16 vCPUs (AMD EPYC, Intel Xeon).", "r²SCAN optical spectrum in VASP, 4 runs (101 to 104 atoms): 675 to 1,784 s each on 16 vCPUs (AMD EPYC, Intel Xeon)."]}